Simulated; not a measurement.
{"material": "amorphous Si₅₇Ge₂₉Ca₁₄ oxide", "nominal_atomic_percent": {"Ca": 4.9, "Ge": 10.14, "O": 65.03, "Si": 19.93}, "how_its_cells_were_made": "The learned potential PET-MAD-S 1.6 cooled 6 melts of about 100 atoms (starting temperature 3900 to 4400 K) at 86 to 97 K/ps, with its pressure corrected to DFT's, to 45% of their starting temperature, and then to 300 K in a few ps. VASP, in r²SCAN+rVV10 without spin, then relaxed each glass's atoms and volume at 0 K. Springs kept the hot anions from pairing. So fast a quench leaves more disorder than a real glass has, and the composition may really crystallise or unmix.", "cell": "Number 2 of 6. One cell's values scatter about the glass's.", "atoms_in_the_cell": {"Ca": 5, "Ge": 10, "O": 65, "Si": 20}, "structure": {"method": "A learned potential's quench, last relaxed in r²SCAN+rVV10 by our DFT code.", "cubic_cell_side_angstrom": 11.132, "positions_angstrom": {"Ca": [[8.64, 8.25, 7.72], [4.94, 10.83, 4.59], [2.16, 2.05, 2.54], [6.39, 9.11, 1.99], [2.86, 1.14, 9.76]], "Ge": [[5.04, 3.19, 4.24], [5.16, 6.15, 3.46], [5.39, 9.08, 9.62], [10.49, 5.09, 2.97], [0.91, 7.3, 6.04], [3.53, 8.14, 1.11], [6.68, 2.08, 6.64], [2.24, 0.48, 5.93], [9.94, 9.57, 4.81], [9.99, 0.94, 2.57]], "O": [[5.07, 10.95, 9.93], [11.1, 2.28, 3.27], [9.78, 4.37, 4.36], [6.59, 3.79, 6.98], [2.81, 0.84, 4.37], [5.11, 5.89, 7.45], [1.49, 2.86, 9.46], [8.97, 3.28, 7.91], [7.52, 10.24, 0.6], [2.41, 7.01, 0.43], [6.84, 6.96, 3.37], [6.31, 4.83, 9.5], [3.73, 8.93, 8.9], [6.55, 9.34, 4.37], [10.47, 2.46, 5.88], [9.13, 1.17, 1.06], [0.17, 8.89, 1.75], [9.48, 4.17, 10.25], [9.53, 4.58, 1.64], [4.58, 7.51, 2.37], [0.88, 7.92, 9.63], [10.99, 4.85, 8.26], [9.65, 10.02, 6.47], [7.56, 1.02, 9.93], [1.49, 5.96, 5.08], [2.71, 1.71, 7.13], [7.0, 7.22, 6.05], [4.94, 8.47, 6.82], [10.21, 9.67, 8.8], [3.79, 3.54, 5.45], [1.9, 5.47, 9.64], [10.61, 7.38, 6.88], [10.94, 6.18, 0.09], [4.95, 8.55, 0.13], [0.61, 11.04, 6.01], [5.86, 1.13, 7.83], [2.07, 4.3, 7.27], [8.89, 8.19, 4.66], [8.22, 1.32, 6.52], [8.14, 6.19, 11.12], [2.32, 7.95, 6.8], [3.56, 5.2, 3.2], [4.34, 3.46, 8.16], [1.09, 4.71, 2.83], [5.89, 1.85, 5.1], [4.58, 6.74, 5.01], [1.27, 10.29, 8.25], [0.62, 0.36, 1.91], [0.97, 10.31, 10.77], [5.99, 4.58, 3.83], [3.59, 1.38, 0.75], [6.78, 9.84, 8.63], [1.89, 7.27, 2.96], [8.8, 1.83, 3.76], [0.38, 8.64, 4.51], [4.51, 2.38, 2.81], [6.41, 1.57, 1.04], [10.39, 6.81, 2.98], [9.73, 10.51, 3.4], [8.5, 5.9, 8.57], [5.08, 10.92, 2.42], [6.54, 7.52, 9.39], [3.41, 10.36, 6.46], [2.65, 9.62, 1.53], [10.4, 0.99, 8.01]], "Si": [[7.67, 0.68, 0.44], [5.41, 7.01, 6.35], [7.3, 7.96, 4.58], [9.96, 2.76, 4.38], [3.47, 8.96, 7.29], [3.23, 3.25, 6.95], [4.93, 1.19, 1.64], [5.59, 4.48, 8.07], [7.28, 6.14, 9.72], [9.56, 2.02, 7.13], [1.32, 4.24, 8.73], [9.5, 4.57, 8.69], [9.54, 5.34, 0.23], [1.24, 6.62, 10.52], [10.89, 10.67, 7.46], [0.42, 7.91, 2.99], [0.55, 9.46, 9.46], [2.12, 5.76, 3.58], [1.12, 10.12, 1.24], [6.41, 0.25, 9.1]]}}, "density": {"method": "The volume that VASP's r²SCAN+rVV10 gave after the learned potential's quench.", "known_error": "It was 4% from the measured density (root mean square) in 45 oxide glasses and dense films.", "g_per_cm3": 3.04}, "thermal_conductivity": {"method": "Calculated by the harmonic theory of Allen and Feldman, in r²SCAN+rVV10 without spin, by our plane-wave PAW DFT code. That relaxed the cell's atoms again at its volume, to 0.003 eV/Å, and found its force constants by perturbation theory, at 500 eV and Γ. They were interpolated to 4×4×4 wavevectors, with the long-ranged forces of the Born charges. A mode's diffusivity sums its couplings to the others by the heat flux, and we gave that sum's delta function a Gaussian's standard deviation of 1.4 meV, which is four spacings of the lower half of the modes. The modes have Bose–Einstein statistics, and the structure is frozen at every temperature. Anharmonicity, the long free paths of sound waves, any electrons' heat and a film's interfaces are left out.", "known_error": "It usually reads low, and it failed its check on films. For about 55 bulk oxide glasses at room temperature, it gave a median 0.8 of the measured value, and 0.65 to 1.1 for eight in ten. About a quarter of those were measured as diffusivities, which we multiplied by our own heat capacities. For 19 oxide and nitride films the median was 0.8 too, but that range was 0.5 to 1.6, and it predicted the changes between one laboratory's films no better than assuming none. In–Zn and In–Ga–Zn oxides read 0.45 to 0.75, and no oxide of Hf or Zr could be checked. Other temperatures are nearly unchecked, and the cold values can be much lower still, as Si₃N₄'s was at 100 K.", "at_300_k_w_per_m_k": 0.713, "along_x_y_and_z_at_300_k_w_per_m_k": [0.671, 0.717, 0.752], "by_temperature_w_per_m_k": {"100 K": 0.402, "150 K": 0.532, "200 K": 0.615, "250 K": 0.672, "300 K": 0.713, "400 K": 0.77, "500 K": 0.806, "600 K": 0.829}}, "dielectric_response": {"method": "Perturbation theory in r²SCAN+rVV10 by our DFT code, on a shifted 2×2×2 mesh, with the ions' part from the harmonic modes at Γ. One soft mode can dominate that part in a cell.", "known_error": "These weren't themselves checked against measurements. In 356 oxide cells both constants were a median 2% above those of a method in VASP, whose static constant erred by about 25% against measured oxides. That one was 1.6 to 1.8 times too high for five of nine films with much La or Zr, and only 0.4 to 0.6 of the four highest measured constants, those of Nb₂O₅, SrTa₂O₆, LaLuO₃ and a bismuth borate.", "electronic_dielectric_constant": 2.57, "static_dielectric_constant": 6.3, "mean_born_charges_e": {"Ca": 2.39, "Ge": 3.38, "O": -1.68, "Si": 3.18}}, "run_times": ["r²SCAN+rVV10 relaxation, perturbation theory with a field and Allen–Feldman sums in our DFT code (100 atoms): 418 s on 16 vCPUs (AMD EPYC)."]}